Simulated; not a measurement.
{"material": "amorphous Pr₀.₇Be₀.₃O₁.₃₅ on InGaAs₂", "family": "amorphous insulators on silicon, germanium and other cubic channels", "design": {"channel": "InGaAs2", "host": "Pr", "guest": "Be", "share": 0.3, "nitrogen": 0}, "what": "one cell of amorphous Pr₀.₇Be₀.₃O₁.₃₅", "formula": "Be13Pr30O58", "method": "Quenched from the melt with the learned potential PET-MAD, which also gave the vibrations, and relaxed with its cell in r²SCAN (our DFT code). The gap with vibrations is from one snapshot, so its difference from the gap at rest is noisy. A gap is at Γ. It passes over one filled level for every 20 anions, and up to as many empty ones that are spread over fewer than ten atoms. The optical permittivity is from r²SCAN in VASP.", "check_against_measurements": {"summary": "This method failed its check, against internal photoemission from one group on 12 channels and photoemission from seven groups on silicon. Between channels, a change in the insulator's conduction edge over the channel's valence edge was 0.68 eV off (root mean square), where 0.5 was allowed and predicting no change gives 0.70. A change of insulator was 0.69 eV off for electrons, against 0.64, and 0.87 for holes, against 0.92. Without silica, both were about twice as far off as predicting no change. Against internal photoemission, the conduction edges of insulators other than silica lay 0.5 eV too low on silicon, on average, and 0.5 eV too high on germanium. Barriers for holes were 0.7 eV too high on average, and Al₂O₃'s and HfO₂'s on silicon 0.9 to 2.3 eV too high. Nine of the alloy channels weren't compared, SiGe among them. The channel's gap, which the barrier for electrons subtracts, is unchecked, as are the density, the permittivity and the bonds.", "properties": {}}, "known_limit": "Where our DFT code holds a lanthanide's 4f shell in the core, it uses pslibrary's PAW files with an added f projector. That projector was set by agreement with VASP, so a repeat in VASP isn't wholly independent.", "caveats": ["The learned potential treated Pr as La. DFT has Pr with its 4f shell in the core, so the edges leave out any 4f levels.", "By our own rule, a cell is partly crystallised if its cations' strongest Bragg peak is over half a perfect crystal's. Glassy ones have 0.15 to 0.4 of it, and some lie between.", "The hybrid's gaps of these glasses can miss those of real films by about 2 eV either way. Silica's is 9.9 eV against a measured 8.9 (Afanas'ev and Stesmans, 2000)."], "quench_ps": 15.0, "partly_crystallised": false, "density_g_cm3": 5.924, "optical_permittivity_zz": 3.963, "gap_ev": {"r2scan": 3.992, "hse06": 4.974, "dielectric_dependent_pbe0": 5.731, "dielectric_dependent_pbe0_with_vibrations": 5.386}, "cations": {"Be": {"anions_around": 3.385, "median_bond_angstrom": 1.597}, "Pr": {"anions_around": 6.933, "median_bond_angstrom": 2.461}}, "largest_force_left_ev_angstrom": 0.091, "structure_from_learned_potential": {"lattice_angstrom": [[11.487, 0.0, 0.0], [0.0, 11.487, 0.0], [0.0, 0.0, 11.487]], "sites_fractional": [["Be", 0.5546, 0.7548, 0.4163], ["Pr", 0.9587, 0.5212, 0.7929], ["Pr", 0.8273, 0.2893, 0.6644], ["O", 0.6821, 0.8482, 0.765], ["Pr", 0.9862, 0.3497, 0.3943], ["O", 0.6231, 0.0925, 0.1579], ["O", 0.0843, 0.6908, 0.7622], ["Pr", 0.9133, 0.823, 0.7181], ["O", 0.2472, 0.7929, 0.5866], ["Pr", 0.343, 0.6443, 0.1984], ["O", 0.8625, 0.515, 0.3907], ["Be", 0.7517, 0.9206, 0.8743], ["Pr", 0.8374, 0.3344, 0.0671], ["O", 0.6698, 0.9237, 0.9868], ["O", 0.9814, 0.458, 0.5852], ["Pr", 0.3292, 0.1529, 0.4287], ["O", 0.8085, 0.7569, 0.2164], ["Pr", 0.1743, 0.4336, 0.0283], ["Be", 0.3782, 0.2586, 0.1938], ["Be", 0.3085, 0.9053, 0.0022], ["Pr", 0.6464, 0.6396, 0.1949], ["Pr", 0.5237, 0.3724, 0.6462], ["O", 0.6374, 0.4436, 0.3439], ["O", 0.5254, 0.046, 0.4216], ["O", 0.7407, 0.4746, 0.608], ["O", 0.4815, 0.5179, 0.4971], ["O", 0.8711, 0.6685, 0.5806], ["Pr", 0.293, 0.6102, 0.7843], ["Be", 0.3481, 0.5415, 0.489], ["O", 0.2991, 0.8419, 0.1275], ["Pr", 0.0893, 0.167, 0.177], ["Pr", 0.6605, 0.6529, 0.668], ["Be", 0.8542, 0.7042, 0.9297], ["O", 0.1565, 0.456, 0.8247], ["Pr", 0.4683, 0.9718, 0.2049], ["O", 0.4601, 0.2664, 0.8293], ["Be", 0.5968, 0.5355, 0.4328], ["Be", 0.273, 0.8978, 0.5098], ["O", 0.3131, 0.1363, 0.2035], ["Pr", 0.526, 0.8088, 0.9063], ["O", 0.352, 0.3262, 0.0796], ["O", 0.4305, 0.9809, 0.0009], ["Be", 0.4712, 0.9274, 0.4487], ["O", 0.9176, 0.1304, 0.0729], ["O", 0.6508, 0.2135, 0.6095], ["O", 0.454, 0.2922, 0.2989], ["O", 0.8137, 0.3078, 0.2761], ["Pr", 0.2499, 0.9486, 0.7459], ["Pr", 0.1845, 0.3169, 0.6626], ["O", 0.1321, 0.2301, 0.9885], ["O", 0.0473, 0.9688, 0.7364], ["O", 0.2586, 0.1545, 0.7723], ["Pr", 0.1195, 0.6447, 0.5316], ["Pr", 0.6112, 0.1258, 0.9473], ["Pr", 0.1529, 0.8691, 0.2804], ["O", 0.4662, 0.0442, 0.7453], ["O", 0.4851, 0.4993, 0.1895], ["Pr", 0.8268, 0.9471, 0.1296], ["Be", 0.5201, 0.4063, 0.2797], ["O", 0.5588, 0.6589, 0.0209], ["O", 0.8707, 0.8415, 0.9223], ["O", 0.275, 0.5071, 0.6008], ["O", 0.8998, 0.3362, 0.8664], ["O", 0.0249, 0.7452, 0.3796], ["O", 0.8757, 0.2071, 0.484], ["O", 0.3258, 0.5544, 0.9759], ["O", 0.6499, 0.6604, 0.4333], ["Pr", 0.0168, 0.0647, 0.5333], ["O", 0.2242, 0.0157, 0.5507], ["Be", 0.3992, 0.1701, 0.7322], ["Be", 0.7726, 0.4406, 0.301], ["O", 0.7926, 0.5051, 0.1713], ["Pr", 0.9961, 0.121, 0.8713], ["O", 0.1526, 0.2522, 0.4666], ["Pr", 0.9612, 0.6208, 0.2066], ["O", 0.0456, 0.3705, 0.1883], ["O", 0.7914, 0.9862, 0.3243], ["O", 0.1521, 0.6306, 0.134], ["Pr", 0.1062, 0.775, 0.9806], ["O", 0.1947, 0.9798, 0.9603], ["O", 0.8431, 0.9387, 0.5694], ["Pr", 0.3167, 0.1582, 0.9631], ["O", 0.7963, 0.6451, 0.8247], ["O", 0.6534, 0.3129, 0.9978], ["O", 0.7745, 0.0554, 0.8274], ["O", 0.316, 0.8012, 0.8879], ["Pr", 0.8233, 0.8043, 0.4163], ["O", 0.5422, 0.8392, 0.5209], ["O", 0.0781, 0.0395, 0.3316], ["Be", 0.8578, 0.5327, 0.5339], ["O", 0.0212, 0.8582, 0.1361], ["O", 0.0131, 0.2048, 0.6868], ["Pr", 0.5028, 0.4524, 0.9768], ["O", 0.9494, 0.6291, 0.9914], ["O", 0.5072, 0.5557, 0.7719], ["O", 0.2747, 0.6009, 0.3908], ["Pr", 0.6356, 0.0102, 0.6349], ["O", 0.3446, 0.9156, 0.3962], ["O", 0.5142, 0.7785, 0.2895], ["Pr", 0.6988, 0.1607, 0.3534], ["O", 0.3823, 0.2403, 0.6063]]}, "structure_after_r2scan": {"lattice_angstrom": [[11.285, 0.18, -0.304], [0.18, 11.242, 0.121], [-0.304, 0.121, 11.662]], "sites_fractional": [["Be", 0.5549, 0.733, 0.4251], ["Pr", 0.9635, 0.5239, 0.7825], ["Pr", 0.8277, 0.295, 0.6429], ["O", 0.6737, 0.8443, 0.7626], ["Pr", 0.9782, 0.3472, 0.3753], ["O", 0.6384, 0.0376, 0.1899], ["O", 0.0821, 0.6978, 0.771], ["Pr", 0.9024, 0.8313, 0.7184], ["O", 0.2681, 0.783, 0.6161], ["Pr", 0.3437, 0.6488, 0.1982], ["O", 0.9302, 0.5618, 0.3986], ["Be", 0.7553, 0.9224, 0.8684], ["Pr", 0.8486, 0.3283, 0.0474], ["O", 0.67, 0.958, 0.9631], ["O", 0.9852, 0.4518, 0.5906], ["Pr", 0.3078, 0.1435, 0.4208], ["O", 0.814, 0.7544, 0.2138], ["Pr", 0.1646, 0.4337, 0.0282], ["Be", 0.3741, 0.2624, 0.1951], ["Be", 0.3025, 0.9093, 0.0058], ["Pr", 0.6445, 0.6433, 0.2138], ["Pr", 0.4968, 0.381, 0.6555], ["O", 0.6446, 0.4269, 0.3485], ["O", 0.5292, 0.0304, 0.4309], ["O", 0.7398, 0.4814, 0.5646], ["O", 0.5008, 0.5345, 0.5035], ["O", 0.8803, 0.6682, 0.5946], ["Pr", 0.2874, 0.6194, 0.7917], ["Be", 0.3602, 0.5604, 0.4954], ["O", 0.2897, 0.8478, 0.1314], ["Pr", 0.0953, 0.0991, 0.1367], ["Pr", 0.6483, 0.6571, 0.6648], ["Be", 0.8568, 0.6899, 0.9255], ["O", 0.1618, 0.4527, 0.8223], ["Pr", 0.4575, 0.9682, 0.2103], ["O", 0.4467, 0.2731, 0.8275], ["Be", 0.6408, 0.5161, 0.4569], ["Be", 0.2754, 0.8871, 0.5278], ["O", 0.3171, 0.1364, 0.1945], ["Pr", 0.5232, 0.8303, 0.9078], ["O", 0.3537, 0.3349, 0.0794], ["O", 0.422, 0.9826, 0.0085], ["Be", 0.4706, 0.9088, 0.4504], ["O", 0.9035, 0.1261, 0.0444], ["O", 0.6428, 0.2192, 0.6752], ["O", 0.4414, 0.2937, 0.3076], ["O", 0.8023, 0.2795, 0.248], ["Pr", 0.2422, 0.9483, 0.7506], ["Pr", 0.1777, 0.3179, 0.6529], ["O", 0.1277, 0.238, 0.9867], ["O", 0.0427, 0.9668, 0.7233], ["O", 0.2509, 0.1558, 0.7734], ["Pr", 0.1196, 0.6423, 0.5368], ["Pr", 0.631, 0.1546, 0.8784], ["Pr", 0.1551, 0.8538, 0.2983], ["O", 0.4652, 0.0407, 0.7587], ["O", 0.4886, 0.498, 0.1955], ["Pr", 0.8161, 0.949, 0.123], ["Be", 0.5151, 0.4036, 0.2923], ["O", 0.5446, 0.6809, 0.0417], ["O", 0.8697, 0.8293, 0.9267], ["O", 0.2943, 0.5077, 0.6044], ["O", 0.8903, 0.3283, 0.8428], ["O", 0.0422, 0.8175, 0.4528], ["O", 0.867, 0.2087, 0.471], ["O", 0.3062, 0.5737, 0.9942], ["O", 0.6706, 0.6564, 0.4268], ["Pr", 0.0107, 0.0492, 0.5139], ["O", 0.2233, 0.0106, 0.558], ["Be", 0.3881, 0.166, 0.7306], ["Be", 0.7345, 0.3965, 0.255], ["O", 0.7698, 0.4888, 0.1632], ["Pr", 0.9995, 0.1253, 0.8506], ["O", 0.1471, 0.2687, 0.458], ["Pr", 0.9526, 0.5959, 0.1957], ["O", 0.0242, 0.3937, 0.1776], ["O", 0.855, 0.9875, 0.325], ["O", 0.1387, 0.6597, 0.1651], ["Pr", 0.1033, 0.7803, 0.994], ["O", 0.1816, 0.9917, 0.9646], ["O", 0.8131, 0.9421, 0.5583], ["Pr", 0.3228, 0.1684, 0.9618], ["O", 0.7925, 0.6357, 0.822], ["O", 0.6504, 0.3165, 0.991], ["O", 0.7981, 0.0372, 0.7989], ["O", 0.3084, 0.8076, 0.8994], ["Pr", 0.837, 0.7979, 0.4163], ["O", 0.5416, 0.8156, 0.5304], ["O", 0.1226, 0.0545, 0.332], ["Be", 0.8774, 0.5436, 0.5304], ["O", 0.0309, 0.9013, 0.1368], ["O", 0.0125, 0.2002, 0.6664], ["Pr", 0.5004, 0.4664, 0.9914], ["O", 0.9598, 0.6083, 0.9865], ["O", 0.5042, 0.5634, 0.7835], ["O", 0.2747, 0.6236, 0.3997], ["Pr", 0.6272, 0.0053, 0.6298], ["O", 0.3373, 0.9065, 0.4096], ["O", 0.5011, 0.7722, 0.3035], ["Pr", 0.7115, 0.1288, 0.3503], ["O", 0.374, 0.2321, 0.6043]]}, "run_times": ["r²SCAN and HSE06 on the channel's crystal in our DFT code (8 atoms): 279 s on 16 vCPUs (AMD EPYC).", "melt, quench and vibrations of the glass with PET-MAD, 6 runs (101 atoms): 842 to 1,648 s each on 4 vCPUs (AMD EPYC, Intel Xeon).", "r²SCAN relaxation of the glass in our DFT code, 6 runs (101 atoms): 229 to 1,074 s each on 16 vCPUs (AMD EPYC, Intel Xeon).", "levels of the glass in our DFT code, once with HSE06 and twice with dielectric-dependent PBE0, 6 runs (101 atoms): 242 to 368 s each on 16 vCPUs (Intel Xeon).", "melt and quench of the insulator on the channel with PET-MAD, 10 runs (241 atoms): 451 to 1,499 s each on 16 vCPUs (AMD EPYC, Intel Xeon).", "r²SCAN relaxation of the stack in our DFT code, 10 runs (241 atoms): 397 to 1,358 s each on 16 vCPUs (AMD EPYC, Intel Xeon)."]}